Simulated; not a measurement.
{"material": "amorphous SiO₂/largely crystalline HfO₂ with an oxide layer of 50% B and 50% Mo", "family": "dipole layers between amorphous silica and largely crystalline hafnia", "design": {"dopant": "Mo", "codopant": "B", "share": 50}, "added_cations_1e14_per_cm2": {"B": 3.63, "Mo": 3.63}, "method": "Learned potentials made this structure. NEP89 quenched the two films, and PET-MAD relaxed them, and then, with every mass set to 25 u, melted the middle of the stack at 5000 K, held it at 3200 K for 4.5 ps, cooled it to 1400 K in 9 ps and then to 100 K, and relaxed it. r²SCAN at 500 eV (PAW, Γ point, dipole correction) then relaxed it for up to 12 steps, towards 0.12 eV/Å. Atoms tagged 0 stayed where the potentials put them, and those tagged 2 moved as one body. The undoped stacks' and crystalline oxides' values were calculated beforehand in the DFT code, with the same PAW files. A threshold shift is the vacuum step of a blank, which is the same stack with a layer of HfO₂, less this stack's.", "check_against_measurements": "This method missed its check: for six elements, differences between mean shifts were 0.32 V off, where 0.25 was allowed and predicting no change gives 0.44. That supports a large change's direction, and not its size. The other quantities are unchecked. No measured shift was compared for B. No measured shift was compared for Mo.", "limits": "There is no silicon channel, gate metal or fixed charge, and the layer was put at the interface by hand. The potentials have no explicit long-range electrostatics. PET-MAD's energies favour large dipoles more than r²SCAN's do, so it probably exaggerates differences between layers. The slab's free faces can set its gap. The melt's height is fixed by an assumed volume for each oxide, which the added thickness mostly repeats.", "note": "This is one small glass. Its step scatters from glass to glass by 0.6 to 1.2 V, depending on the layer, so only the mean of many is a prediction. A state's shares are as the DFT code divides it among the atoms, and another division would give other shares.", "zero_of_the_shifts": "The blank only adds HfO₂ to HfO₂, which should shift nothing, yet its vacuum step lies 0.26 ± 0.05 V from that of the stack with no layer, for an unknown cause. So the zero of these shifts is unsure by about that much, and those from the blank were mostly more negative than the measured ones. This layer's mean shift is negative from the blank and positive from the stack with no layer, so the calculation doesn't show which way it moves a threshold.", "threshold_shift_of_all_cells_V": {"mean": -0.224, "standard_error": 0.072, "cells": 122, "mean_from_the_stack_with_no_layer": 0.048}, "r2SCAN": {"vacuum_step_hafnia_less_silica_eV": -1.952, "slab_gap_eV": 2.064, "highest_filled_state_shares": {"O": 0.94, "Si": 0.0, "Hf": 0.04, "Mo": 0.0, "B": 0.01}, "lowest_empty_state_shares": {"O": 0.35, "Si": 0.0, "Hf": 0.05, "Mo": 0.59, "B": 0.0}, "threshold_shift_V": 0.098, "largest_force_left_eV_per_angstrom": 0.071, "dopants": {"B": {"effective_coordination_number": 2.97, "oxygen_bond_angstrom": 1.373, "share_of_its_oxygens_on_Si": 0.33, "share_of_its_oxygens_on_Hf": 0.5}, "Mo": {"effective_coordination_number": 4.57, "oxygen_bond_angstrom": 1.841, "share_of_its_oxygens_on_Si": 0.14, "share_of_its_oxygens_on_Hf": 0.73}}, "Si_O_Si_bridges": 42, "oxygens_on_one_Si": 12, "O_O_bonds": 0}, "structure_from_the_learned_potentials": {"cell_angstrom": [10.5, 10.5, 30.0], "elements": "O O O O O O O O O O Si O O Si O Si O Si Si Si O O Si O Si Si O O O O O O O O O Si Si Si Si O O O O Si Si Si Si O O O O O O Si O Si Si Si O Si Si O O O Si O O O O O O O Hf O O Hf O O O Hf Hf O Hf O Hf Hf Hf Hf O Hf O O Hf O O O Hf Hf Hf O O O O O O O O O O O O Hf Hf O Hf Hf O O O Hf O O Hf O O O O O Hf O O O O O O Hf O O Hf O O O O Hf O O O Mo O Mo O O O B B O O O O O O O O B O Mo B O O Mo", "tags": "00000010100110011001011100111000000101111111001101010010101110101011111111121122221111221121212211222221111222121122121111112121212212212211222211111111111111111111111111", "positions_angstrom": [[5.554, 1.892, 6.375], [6.562, 4.452, 5.867], [10.26, 9.547, 7.812], [0.335, 1.472, 8.931], [4.855, 10.169, 7.74], [3.696, 0.195, 5.399], [9.606, 3.108, 11.733], [0.95, 10.071, 5.486], [9.964, 8.367, 11.782], [6.982, 8.707, 7.84], [5.445, 3.518, 6.669], [4.993, 6.152, 14.491], [3.463, 1.07, 12.416], [2.313, 3.588, 6.303], [0.058, 5.784, 8.078], [4.531, 6.295, 9.604], [6.439, 3.806, 18.946], [0.138, 5.9, 6.464], [1.889, 1.726, 8.535], [4.958, 7.695, 13.999], [4.656, 7.613, 8.645], [1.173, 7.387, 10.104], [5.803, 5.29, 15.616], [7.958, 3.912, 9.916], [2.177, 0.62, 5.859], [10.296, 10.442, 9.141], [7.2, 3.844, 12.526], [1.907, 9.055, 12.371], [7.446, 1.688, 11.084], [8.821, 9.131, 5.782], [3.919, 3.954, 6.211], [5.776, 3.847, 8.259], [0.394, 7.495, 6.114], [2.238, 0.575, 7.467], [6.264, 9.827, 5.599], [6.43, 8.697, 11.442], [7.304, 8.705, 6.227], [2.7, 2.054, 11.432], [0.36, 6.03, 9.683], [3.639, 6.249, 11.017], [8.829, 10.365, 9.863], [6.002, 5.713, 9.972], [3.571, 5.113, 8.975], [2.876, 4.867, 10.47], [7.601, 5.665, 6.309], [6.919, 4.729, 9.063], [8.342, 0.373, 11.333], [7.549, 7.672, 10.925], [7.612, 5.646, 7.932], [3.266, 3.595, 11.387], [9.173, 5.46, 5.863], [9.679, 0.775, 12.173], [2.057, 3.175, 7.85], [10.387, 9.056, 6.27], [0.91, 9.891, 10.151], [5.102, 0.3, 6.255], [7.292, 3.278, 14.039], [5.566, 8.991, 8.605], [1.275, 4.824, 10.266], [0.954, 8.642, 11.163], [8.045, 3.165, 11.322], [7.103, 7.134, 5.772], [6.096, 3.832, 14.945], [1.957, 2.213, 5.436], [8.906, 7.154, 11.632], [1.336, 4.87, 5.953], [5.748, 9.401, 10.158], [8.53, 6.733, 13.16], [1.173, 2.048, 11.995], [9.506, 6.054, 10.601], [2.782, 1.608, 9.864], [7.314, 9.887, 12.189], [1.377, 2.893, 18.978], [3.286, 7.104, 18.991], [3.3, 2.229, 19.273], [1.348, 7.25, 23.069], [2.095, 0.342, 15.398], [5.058, 0.054, 14.153], [8.347, 5.884, 24.545], [10.098, 4.585, 24.174], [4.85, 2.001, 23.072], [4.85, 5.881, 24.541], [10.09, 5.604, 20.477], [4.812, 2.372, 17.299], [3.126, 0.693, 20.506], [8.441, 2.999, 18.963], [6.596, 9.833, 24.171], [6.6, 4.588, 24.172], [6.521, 6.854, 19.006], [10.191, 0.283, 20.46], [6.596, 8.361, 22.779], [1.339, 1.786, 20.877], [1.347, 1.999, 23.073], [8.359, 4.486, 20.423], [1.346, 8.69, 24.594], [8.346, 0.632, 24.548], [2.91, 10.144, 13.743], [8.229, 8.337, 19.406], [10.096, 9.835, 24.172], [3.099, 3.11, 22.787], [10.098, 3.111, 22.786], [8.345, 8.69, 24.591], [4.851, 3.441, 24.598], [3.712, 9.474, 19.566], [9.323, 6.622, 18.705], [6.602, 0.426, 16.389], [4.861, 6.924, 20.964], [4.844, 0.631, 24.544], [10.098, 8.36, 22.782], [3.098, 8.362, 22.782], [1.501, 9.847, 20.635], [8.347, 7.249, 23.066], [8.125, 7.536, 14.89], [1.253, 7.024, 20.727], [4.847, 7.249, 23.067], [3.099, 4.585, 24.174], [7.848, 9.407, 17.676], [1.348, 5.88, 24.542], [4.64, 4.466, 20.339], [6.464, 5.45, 20.47], [2.844, 4.471, 18.508], [7.258, 1.634, 13.996], [2.957, 5.628, 20.421], [8.344, 9.6, 14.723], [8.348, 3.442, 24.598], [8.382, 6.998, 20.99], [10.095, 5.832, 22.586], [10.06, 1.754, 19.07], [8.348, 1.998, 23.073], [1.821, 9.922, 17.601], [1.347, 3.438, 24.601], [3.09, 0.583, 22.587], [1.304, 4.448, 20.62], [3.098, 5.834, 22.587], [10.093, 0.582, 22.588], [1.697, 8.609, 19.06], [4.847, 8.689, 24.595], [6.595, 0.583, 22.587], [6.753, 0.562, 20.534], [5.035, 8.362, 17.385], [1.345, 0.63, 24.546], [6.599, 5.833, 22.584], [6.6, 3.112, 22.784], [3.096, 9.836, 24.172], [8.246, 1.886, 20.904], [3.597, 8.388, 14.373], [8.762, 3.637, 14.612], [4.601, 3.684, 18.312], [10.165, 9.056, 19.199], [4.934, 8.044, 19.027], [4.976, 5.029, 17.002], [8.502, 3.227, 16.952], [6.262, 8.415, 14.74], [10.339, 1.981, 11.965], [1.822, 0.539, 16.748], [5.377, 7.99, 12.426], [9.689, 7.249, 16.129], [8.406, 9.819, 20.79], [1.318, 6.71, 17.614], [10.272, 4.388, 18.62], [4.975, 1.407, 20.99], [7.208, 6.055, 15.871], [1.561, 1.773, 17.29], [9.147, 3.756, 15.911], [7.286, 1.095, 18.558], [6.743, 0.001, 14.653], [7.31, 0.115, 17.577], [10.281, 4.596, 16.062], [6.222, 9.224, 19.817], [10.305, 6.001, 17.265]]}, "structure_after_r2SCAN": {"cell_angstrom": [10.5, 10.5, 30.0], "elements": "O O O O O O O O O O Si O O Si O Si O Si Si Si O O Si O Si Si O O O O O O O O O Si Si Si Si O O O O Si Si Si Si O O O O O O Si O Si Si Si O Si Si O O O Si O O O O O O O Hf O O Hf O O O Hf Hf O Hf O Hf Hf Hf Hf O Hf O O Hf O O O Hf Hf Hf O O O O O O O O O O O O Hf Hf O Hf Hf O O O Hf O O Hf O O O O O Hf O O O O O O Hf O O Hf O O O O Hf O O O Mo O Mo O O O B B O O O O O O O O B O Mo B O O Mo", "tags": "00000010100110011001011100111000000101111111001101010010101110101011111111121122221111221121212211222221111222121122121111112121212212212211222211111111111111111111111111", "positions_angstrom": [[5.554, 1.892, 6.375], [6.562, 4.452, 5.867], [10.26, 9.547, 7.812], [0.335, 1.472, 8.931], [4.855, 10.169, 7.74], [3.696, 0.195, 5.399], [9.887, 3.047, 11.44], [0.95, 10.071, 5.486], [10.235, 8.328, 11.832], [6.982, 8.707, 7.84], [5.445, 3.518, 6.669], [5.44, 6.165, 14.542], [3.763, 1.058, 12.276], [2.313, 3.588, 6.303], [0.058, 5.784, 8.078], [4.567, 6.304, 9.617], [7.171, 3.47, 18.714], [0.138, 5.9, 6.464], [1.889, 1.726, 8.535], [5.344, 7.69, 14.012], [4.656, 7.613, 8.645], [1.283, 7.386, 9.978], [6.368, 5.364, 15.606], [8.055, 3.944, 9.817], [2.177, 0.62, 5.859], [10.296, 10.442, 9.141], [7.616, 3.931, 12.47], [2.253, 8.981, 12.171], [7.583, 1.766, 11.057], [8.821, 9.131, 5.782], [3.919, 3.954, 6.211], [5.776, 3.847, 8.259], [0.394, 7.495, 6.114], [2.238, 0.575, 7.467], [6.264, 9.827, 5.599], [6.605, 8.698, 11.411], [7.304, 8.705, 6.227], [2.855, 2.028, 11.401], [0.438, 6.024, 9.654], [3.682, 6.247, 11.025], [8.844, 10.347, 9.862], [6.049, 5.736, 9.994], [3.635, 5.114, 8.975], [2.94, 4.86, 10.463], [7.601, 5.665, 6.309], [6.919, 4.729, 9.063], [8.437, 0.435, 11.312], [7.783, 7.726, 10.95], [7.612, 5.646, 7.932], [3.347, 3.589, 11.368], [9.173, 5.46, 5.863], [9.789, 0.785, 12.138], [2.057, 3.175, 7.85], [10.387, 9.056, 6.27], [0.942, 9.898, 10.126], [5.102, 0.3, 6.255], [7.797, 3.313, 13.949], [5.566, 8.991, 8.605], [1.35, 4.818, 10.239], [1.149, 8.617, 11.072], [8.298, 3.208, 11.198], [7.103, 7.134, 5.772], [6.726, 3.935, 14.941], [1.957, 2.213, 5.436], [9.115, 7.174, 11.687], [1.336, 4.87, 5.953], [5.845, 9.364, 10.156], [8.766, 6.798, 13.228], [1.367, 1.915, 12.068], [9.643, 6.045, 10.652], [2.819, 1.605, 9.831], [7.411, 9.954, 12.165], [2.146, 2.728, 18.728], [4.007, 6.936, 18.751], [4.113, 2.03, 18.956], [2.147, 7.02, 22.757], [2.422, 0.225, 15.132], [5.401, 0.036, 14.019], [9.146, 5.654, 24.233], [10.897, 4.355, 23.862], [5.649, 1.771, 22.76], [5.649, 5.651, 24.229], [10.873, 5.408, 20.157], [5.529, 2.306, 16.875], [3.92, 0.464, 20.185], [9.229, 2.771, 18.652], [7.395, 9.604, 23.859], [7.399, 4.358, 23.86], [7.334, 6.627, 18.755], [10.961, 0.064, 20.152], [7.395, 8.131, 22.467], [2.146, 1.562, 20.568], [2.146, 1.769, 22.761], [9.14, 4.266, 20.089], [2.145, 8.46, 24.282], [9.145, 0.402, 24.236], [3.291, 10.041, 13.53], [9.009, 8.113, 19.083], [10.895, 9.605, 23.86], [3.898, 2.88, 22.475], [10.897, 2.881, 22.474], [9.144, 8.46, 24.279], [5.65, 3.211, 24.286], [4.522, 9.285, 19.233], [10.114, 6.422, 18.381], [7.096, 0.194, 16.258], [5.659, 6.741, 20.638], [5.643, 0.402, 24.232], [10.897, 8.131, 22.47], [3.897, 8.132, 22.47], [2.282, 9.627, 20.319], [9.146, 7.019, 22.754], [8.626, 7.688, 14.963], [1.999, 6.816, 20.415], [5.646, 7.019, 22.755], [3.898, 4.355, 23.862], [8.56, 9.068, 17.192], [2.147, 5.65, 24.23], [5.416, 4.288, 20.105], [7.262, 5.198, 20.176], [3.563, 4.288, 18.305], [7.594, 1.689, 13.946], [3.704, 5.411, 20.125], [8.765, 9.682, 14.446], [9.148, 3.212, 24.286], [9.196, 6.79, 20.672], [10.894, 5.602, 22.274], [10.848, 1.561, 18.791], [9.147, 1.768, 22.761], [2.566, 9.824, 17.352], [2.146, 3.209, 24.289], [3.889, 0.353, 22.275], [2.058, 4.238, 20.401], [3.897, 5.604, 22.275], [10.892, 0.353, 22.276], [2.459, 8.423, 18.722], [5.646, 8.459, 24.283], [7.394, 0.353, 22.275], [7.549, 0.332, 20.224], [5.761, 7.957, 17.124], [2.144, 0.4, 24.234], [7.398, 5.603, 22.272], [7.399, 2.882, 22.472], [3.895, 9.606, 23.86], [9.04, 1.647, 20.6], [3.962, 8.355, 14.383], [9.344, 3.578, 14.365], [5.334, 3.443, 18.082], [10.919, 8.887, 18.854], [5.711, 7.783, 18.791], [5.619, 4.981, 17.014], [9.262, 3.076, 16.681], [6.69, 8.45, 14.616], [10.538, 1.928, 11.88], [2.425, 0.426, 16.494], [5.586, 7.961, 12.401], [10.371, 7.041, 15.835], [9.183, 9.575, 20.494], [2.102, 6.55, 17.227], [11.087, 4.205, 18.325], [5.766, 1.17, 20.677], [7.716, 6.188, 15.896], [2.3, 1.673, 17.031], [9.865, 3.618, 15.616], [8.196, 0.752, 18.25], [7.11, -0.013, 14.456], [8.015, -0.191, 17.241], [11.039, 4.395, 15.737], [7.019, 9.036, 19.427], [11.087, 5.819, 16.917]]}, "run_times": ["melt and quench of 2 cells with the learned potential PET-MAD, 64 runs (170 atoms): 2,168 to 5,358 s each on 4 vCPUs (AMD EPYC, Intel Xeon).", "r²SCAN relaxation, 128 runs (170 atoms): 112 to 1,341 s each on 16 vCPUs (AMD EPYC, Intel Xeon).", "HSE06 single point, 4 runs (170 atoms): 652 to 922 s each on 16 vCPUs (AMD EPYC, Intel Xeon)."]}